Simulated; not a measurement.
{"formula": "GeSbS", "space_group": "Pnna", "property": "lattice thermal conductivity", "of": {"temperature_K": 300}, "method": {"name": "the phonons' Boltzmann equation with three-phonon, four-phonon and isotope scattering, and wave-like tunnelling between branches, on forces from r²SCAN+rVV10", "program": "The DFT code, phono3py 4.13 and FourPhonon 1.3, with our own scripts for the force constants", "known_error": "In our test of r²SCAN+rVV10 near 300 K on 14 crystals of layers or chains, and none of molecules, it was typically a factor of 1.4 from the measured value, and mostly too high."}, "notes": ["The crystal is taken as perfectly ordered, and any mixing of its elements on one kind of site, as in a solid solution, would usually lower the conductivity, and greatly if their masses differ widely.", "The conductivity is a mean over directions, for the perfect lattice as it is at 0 K, whether or not that survives to this temperature.", "The force constants were fitted to the forces in 58 randomly displaced supercells, with Born charges found by perturbation theory with r²SCAN.", "Across weak bonds the value is the least sure: in three layered crystals, other random supercells moved it by 11 to 24%, and the ratio of the best direction to the worst by up to 37%.", "The strongest bonds set the cubic forces' share, which says little of a loosely held atom.", "The carriers' medians are weighted by the heat that each mode carries, and that of the free path needn't be the product of the other two. These medians follow whichever modes still carry the heat, so more scattering can raise them.", "The carriers' speed along a direction is only its part that way, and the figures that name no direction are of the mean.", "Branches are counted from the lowest at each wavevector.", "The phonons' mesh has 275 wavevectors, and a listed mode's share of the heat is that of all its equivalent wavevectors together. The modes nearest Γ also stand for the longer waves that the mesh misses, so their shares, and those of the lowest frequencies, depend on the mesh.", "Tunnelling between branches is in the conductivity, and is left out of the shares of the heat and of the medians.", "An element's sites are numbered in the order in which the structure lists them.", "Wavevectors q are in the reciprocal axes of the conventional cell.", "The values leave out spin–orbit coupling.", "The remaining notes are on the crystal's structure and ground state.", "The gap in r²SCAN+rVV10 is typically 20 to 30% too narrow, by our tests."], "caution": "Some of these results are doubtful; see the notes after them.", "values": {"conductivity_W_per_m_K": 2.4, "conductivity_by_axis_W_per_m_K": {"a": 3.6, "b": 3.1, "c": 0.67}, "isotopically_pure_conductivity_W_per_m_K": 2.5, "conductivity_in_100_nm_grains_W_per_m_K": 1.4, "conductivity_by_axis_within_one_100_nm_grain_W_per_m_K": {"a": 2.0, "b": 1.9, "c": 0.32}, "frequency_below_which_heat_is_carried_in_100_nm_grains_cm-1": {"50%": 36, "90%": 108}, "percent_of_heat_by_the_lowest_three_branches_in_100_nm_grains": 41, "lattice_thermal_diffusivity_mm2_per_s": 1.8, "isochoric_heat_capacity_MJ_per_m3_K": 1.32, "heat_carriers": {"median_free_path_nm": 68, "median_speed_km_per_s": 1.5, "median_lifetime_ps": 46, "percent_of_heat_capacity_that_carries_half_the_heat": 0.61}, "heat_carriers_along_the_best_direction": {"median_speed_km_per_s": 1.6, "median_lifetime_ps": 46, "percent_of_heat_capacity_that_carries_half_the_heat": 0.33}, "heat_carriers_along_the_worst_direction": {"median_speed_km_per_s": 1.0, "median_lifetime_ps": 110, "percent_of_heat_capacity_that_carries_half_the_heat": 0.07}, "frequency_below_which_heat_is_carried_cm-1": {"50%": 23, "90%": 69}, "percent_of_heat_by_frequency_cm-1": {"0 to 20": 34, "20 to 40": 39, "40 to 60": 14, "60 to 80": 5, "80 to 100": 3, "100 to 120": 2, "over 120": 4}, "percent_of_heat_by_branch": {"1": 13, "2": 26, "3": 23, "4": 3, "5": 5, "6": 5, "7 to 72": 25}, "modes_that_carry_the_most_heat": [{"branch": 3, "at": "q = (1/11, 0, 0)", "equivalent_wavevectors": 2, "frequency_cm-1": 20, "speed_km_per_s": 3.4, "lifetime_ps": 150, "percent_of_heat": 6.0}, {"branch": 3, "at": "q = (1/11, 0, 1/5)", "equivalent_wavevectors": 4, "frequency_cm-1": 21, "speed_km_per_s": 2.8, "lifetime_ps": 76, "percent_of_heat": 3.4}, {"branch": 2, "at": "q = (1/11, 0, 1/5)", "equivalent_wavevectors": 4, "frequency_cm-1": 16, "speed_km_per_s": 2.4, "lifetime_ps": 100, "percent_of_heat": 3.2}, {"branch": 2, "at": "q = (1/11, 1/5, 0)", "equivalent_wavevectors": 4, "frequency_cm-1": 14, "speed_km_per_s": 1.6, "lifetime_ps": 210, "percent_of_heat": 3.1}, {"branch": 2, "at": "q = (1/11, 1/5, 1/5)", "equivalent_wavevectors": 8, "frequency_cm-1": 15, "speed_km_per_s": 1.5, "lifetime_ps": 120, "percent_of_heat": 3.0}, {"branch": 2, "at": "q = (0, 1/5, 0)", "equivalent_wavevectors": 2, "frequency_cm-1": 18, "speed_km_per_s": 2.6, "lifetime_ps": 110, "percent_of_heat": 3.0}, {"branch": 3, "at": "q = (0, 1/5, 1/5)", "equivalent_wavevectors": 4, "frequency_cm-1": 23, "speed_km_per_s": 2.7, "lifetime_ps": 62, "percent_of_heat": 2.7}, {"branch": 3, "at": "q = (0, 1/5, 0)", "equivalent_wavevectors": 2, "frequency_cm-1": 22, "speed_km_per_s": 2.9, "lifetime_ps": 82, "percent_of_heat": 2.7}], "heat_capacity_weighted_anharmonic_linewidth_percent_of_frequency": 1.1, "cubic_forces_at_classical_thermal_displacements_percent_of_harmonic": 16, "four_phonon_percent_of_heat_carrying_phonons_scattering": 12, "tunnelling_percent_of_conductivity": 3}, "structure": {"cell": {"a": 5.291, "b": 10.404, "c": 12.58}, "sites": [["Ge", "4c", 0.25, 0, 0.2489], ["Ge", "4d", 0.6685, 0.25, 0.25], ["Sb", "8e", 0.0779, 0.6053, 0.8856], ["S", "8e", 0.077, 0.6405, 0.3646]], "relaxed_in": "r²SCAN+rVV10", "starting_structure": "a guess, made by putting other elements into a known structure and scaling its cell"}, "ground_state": {"method": "r²SCAN+rVV10", "program": "dft", "energy_above_hull_meV_per_atom": 15, "magnetic_order": "none"}, "notes_on_the_results": {"notes": ["The conductivity would be 16% higher without four-phonon scattering, and 2% lower in the relaxation-time approximation.", "Our own correction for the longest sound waves, which phono3py's mesh samples poorly, gives 15% of the conductivity.", "The grains' walls are taken to scatter every phonon. The conductivity in grains includes 0.08 W/(m K) of tunnelling, which was calculated again with the walls' scattering added to the modes' widths. The values by axis within one grain include tunnelling.", "Tunnelling isn't calculated again for the mean values without four-phonon scattering and with one isotope of each element, but is held at 0.08 W/(m K).", "By the fitted force constants, the lowest optical mode at Γ is 21 cm⁻¹, moving the atoms mostly along b, with 45% of its kinetic energy on Sb, 37% on Ge (20% on Ge2 and 17% on Ge1) and 18% on S; and the lowest mode of the waves that double the cell, at q = (0, 0, 1/2), is 11 cm⁻¹, with 53% of its kinetic energy on Sb, 32% on Ge (16% on Ge1 and 16% on Ge2) and 15% on S. Under 40 cm⁻¹ the fit can be off by tens of cm⁻¹, and can hide a weak instability. A mode can be low because its atoms are heavy, so these shares needn't show which atom is held most loosely.", "In its harmonic spectrum, by frozen waves, a mode at Γ or on the zone's boundary is too soft, beside the calculation's noise, to be sure of its frequency or that it's real."]}, "run_times": {"this_property": ["Drawing of randomly displaced supercells: 2 s on 4 vCPUs (Intel Xeon).", "r²SCAN+rVV10 single point, 62 runs: from 15 s (72 atoms, 3 k-points) to 70 s (120 atoms, 2×2×2 k-mesh) on 16 vCPUs (AMD EPYC), summing to 34 min.", "r²SCAN DFPT permittivity and Born charges with their ground state (24 atoms, 24 k-points, 128-point k-mesh for the density and further k-points of its own for the field's response): 3.2 min on 16 vCPUs (AMD EPYC).", "phono3py and FourPhonon, phonon Boltzmann transport with three-phonon scattering and randomly sampled four-phonon processes, after a fit of force constants to given forces (24 atoms, 275 three-phonon q-points): 3.2 min on 16 vCPUs (AMD EPYC).", "Together these used 11 vCPU-hours."]}}